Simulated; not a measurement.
{"formula": "K2P2S6", "space_group": "Immm", "property": "electronic permittivity and Born charges", "method": {"name": "HSE06 perturbation theory, with the ions held, on the structure from r²SCAN+rVV10", "program": "dft", "known_error": "In our tests of HSE06 on 19 crystals without moments, the electronic permittivity was typically 2% from the measured one, and at worst 35% too low."}, "notes": ["The indices and the reflectance, at normal incidence, hold well below the gap and above the vibrations, and the polarisability is by Clausius and Mossotti's relation. A single permittivity is a mean over directions, and the single index and the reflectance follow from the mean electronic permittivity. The principal indices are listed lowest first, and the birefringence is their spread.", "Tensors have x along a and y in the plane of a and b, and a Born tensor is that of the atom at its site's listed position, with a row for each direction of the field. An element's sites are numbered in the structure's order.", "The structure's stability wasn't tested in HSE06.", "The remaining notes are on the crystal's structure and ground state.", "The gap in r²SCAN+rVV10 is typically 20 to 30% too narrow, by our tests."], "structure": {"cell": {"a": 6.828, "b": 8.12, "c": 9.082}, "sites": [["K", "4g", 0, 0.2581, 0], ["P", "4i", 0, 0, 0.3383], ["S", "4h", 0, 0.1926, 0.5], ["S", "8m", 0.2478, 0, 0.2267]], "relaxed_in": "r²SCAN+rVV10", "starting_structure": "a calculated one from the Materials Project"}, "values": {"electronic_permittivity": 3.86, "refractive_index": 1.97, "principal_refractive_indices": [1.823, 2.018, 2.047], "birefringence": 0.224, "reflectance_below_the_gap": 0.106, "electronic_polarisability_Å3_per_formula_unit": 29.3, "electronic_permittivity_tensor": [[4.07, 0, 0], [0, 3.32, 0], [0, 0, 4.19]], "born_charges_e": [{"site": "K", "mean": 1.22, "tensor": [[1.25, 0, 0], [0, 1.15, 0], [0, 0, 1.25]]}, {"site": "P", "mean": 2.51, "tensor": [[2.98, 0, 0], [0, 0.79, 0], [0, 0, 3.75]]}, {"site": "S1", "mean": -1.05, "tensor": [[-0.4, 0, 0], [0, -0.71, 0], [0, 0, -2.03]]}, {"site": "S2", "mean": -1.34, "tensor": [[-1.91, 0, 0.54], [0, -0.62, 0], [0.81, 0, -1.48]]}]}, "ground_state": {"method": "r²SCAN+rVV10", "program": "dft", "energy_above_hull_meV_per_atom": 0, "magnetic_order": "none"}, "run_times": {"this_property": ["HSE06 single point (10 atoms, 3×3×3 k-mesh): 11 s on 16 vCPUs (AMD EPYC).", "HSE06 DFPT permittivity and Born charges with their ground state (10 atoms, 3×3×3 k-mesh, further k-points of its own for the field's response): 67 s on 16 vCPUs (AMD EPYC).", "Together these used 21 vCPU-minutes."]}}